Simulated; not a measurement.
{"formula": "Ba3In8Sn3", "space_group": "Immm", "property": "optical response and colour of a metal", "method": {"name": "r²SCAN", "program": "dft", "known_error": "In our tests on 21 metals, its reflectance near 633 nm missed the measured one by 4 percentage points in the median, but by 19 to 28 in copper, TiN and AuAl₂, and in an earlier test by 38 in VN."}, "notes": ["The spectrum is that of independent particles, without local fields or spin–orbit coupling. The free electrons' damping isn't calculated, but taken as 0.1 eV. The transitions between bands are smeared by 0.1 eV, and their lifetimes, which would smooth peaks and dips, are left out.", "A reflectance is a flat surface's at normal incidence, and the colour is that of its mirror reflection in daylight. They and ε are means over polarisations. The film is free-standing and has that mean ε, and the sunlight is AM1.5G. The sphere is far smaller than the wavelength, and a value for a range is a mean over photon energy.", "The lowest plasmon is taken as the first energy at which ε₁ rises through zero with an ε₂ under 2, or under 5 if that zero is sharp. The strongest peak of energy loss can lie far higher. Over 8 eV ε₁ often grazes zero, so the plasmon can be many eV wide, and another zero could have counted. Its energy hasn't been tested against measurement.", "The remaining notes are on the crystal's structure and ground state.", "r²SCAN puts grey tin, the reference for Sn, about 0.1 eV per atom too far below white tin, the metal (against the real difference in Mehl et al., arXiv:2010.07168). So a metal's formation energy can be about 0.1 eV too high for each Sn atom, as our fit to measured intermetallics also finds, with a wide scatter. That changes its energy above the hull only where elemental Sn is a competing phase."], "structure": {"cell": {"a": 5.052, "b": 11.381, "c": 14.804}, "sites": [["Ba", "2a", 0, 0, 0], ["Ba", "4i", 0, 0, 0.3189], ["In", "8l", 0, 0.2695, 0.1479], ["In", "8l", 0, 0.372, 0.3358], ["Sn", "2d", 0.5, 0, 0.5], ["Sn", "4h", 0, 0.2144, 0.5]], "relaxed_in": "r²SCAN", "starting_structure": "a calculated one from the Alexandria database"}, "values": {"unscreened_plasma_energy_of_free_electrons_eV": 3.49, "least_unscreened_plasma_energy_over_polarisations_eV": 3.07, "polarisation_of_plasmon_and_onset": "along a", "lowest_plasmon_eV": 10.76, "interband_onset_eV": null, "reflectance_percent": {"450 nm": 66, "550 nm": 64, "633 nm": 63, "650 nm": 63}, "permittivity_at_633_nm": {"ε1": -7.7, "ε2": 24}, "interband_ε2": {"0.5 eV": 106, "0.75 eV": 70, "1 eV": 42, "1.25 eV": 34, "1.5 eV": 32, "2 eV": 24, "3 eV": 12, "5 eV": 3.7}, "plasmonic_quality_−ε1/ε2_at_633_nm": 0.32, "colour_CIELAB": {"L*": 84, "a*": 0, "b*": -1, "C*": 1}, "sunlight_absorbed_by_an_opaque_piece_percent": 32, "daylight_through_a_10_nm_film_percent": 19, "width_of_hyperbolic_range_eV": 0.0, "absorption_of_a_small_sphere_in_water_um2_per_um3": {"400 to 700 nm": 13, "700 to 1350 nm": 4.1}, "mean_interband_ε2_from_800_to_2500_nm": 53}, "ground_state": {"method": "r²SCAN", "program": "dft", "energy_above_hull_meV_per_atom": 55, "magnetic_order": "none"}, "notes_on_the_results": {"notes": ["The free electrons' plasma energy is 3.49 eV (3.8 along a, 3.1 along b and 3.6 along c). The plasmon is given for light polarised along a, where the crystal conducts best. With the transitions between bands, the lowest plasmon lies at 10.76 eV, where that polarisation's ε₁ rises through zero and ε₂, with the free electrons' part, is 0.31.", "For light polarised along a, the ε₂ of the transitions between bands is already over 1 at 0.3 eV, the lowest energy that is looked at, so no onset is given. A clear window, in which it stays under 1 just above the plasmon, is looked for only where the plasmon lies under 5 eV.", "The absorption of a small sphere of it in water has no strong, clear peak between 0.5 and 5 eV, but rises to 131 μm² per μm³ by 5 eV. The sphere's plasmon needs ε₁ near −3.5 and a small ε₂.", "From 1.10 eV to 1.34 eV, ε₁ is negative for one polarisation and positive for another. But to count as hyperbolic it has to be larger in size than ε₂ in both, and no such range is 0.05 eV wide. Within that stretch it comes nearest at 1.24 eV, where ε is −17 + 31i along a, 3.6 + 39i along b and −14 + 34i along c."]}, "run_times": {"this_property": ["r²SCAN single point with independent-particle optics (14 atoms, 135 k-points, 219 bands, k·p interpolation between the k-points): 2.8 min on 4 vCPUs (AMD EPYC)."]}}